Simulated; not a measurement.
{"formula": "Ca2CuRuO6", "space_group": "P2_1/c", "property": "Mössbauer parameters", "of": {"nucleus": "99Ru"}, "method": {"name": "r²SCAN", "program": "dft", "known_error": "In our tests its isomer shifts missed 11 measured ones by 0.06 mm/s on average, of a range of 1.9."}, "notes": ["The parameters are for atoms at rest. Velocities are for the γ ray of 89.4 keV. They are calculated without the U, on the structure and in the magnetic order that r²SCAN+U gave. The coupling is eQVzz, for the excited level's tabulated quadrupole moment Q of +231 mb (Stone, IAEA, INDC(NDS)-0833, 2021).", "The hyperfine field rests on the calculated magnetic order, leaves out its orbital and dipolar parts, which can be as large, and isn't given as a value. In our tests on two oxides, with parallel spins, it was 0.9 and 2.9 times the measured one.", "The isomer shift is against Ru metal, from the density at the nucleus by a straight line that is fitted to the measured shifts of 11 sites. Four of those are complex ions, which we calculated in salts of our own choice. We haven't compared this nucleus's calculated couplings with measured ones.", "The gradients are those of the magnetic state, whose order, uneven filling of the orbitals or slight distortion can give a site a gradient or an asymmetry that the structure's symmetry forbids.", "The gradient at Ru depends on how its open d shell is filled, which spin–orbit coupling, left out here, can change. In our tests on four salts of Fe with nearly degenerate d orbitals, the splittings were mostly 1.6 to 3 times too large.", "The remaining notes are on the crystal's structure and ground state.", "r²SCAN+U can choose the wrong magnetic order, or give one to a crystal that really has none.", "Where Cu is beyond divalent, the gap and the moments can be false: r²SCAN with a U gave both to LaCuO₃, whose films are paramagnetic metals (Wang et al., arXiv:2504.07369, 2025)."], "caution": "The crystal's structure or ground state is in some doubt; see the notes after the results.", "values": {"sites": {"Ru": {"isomer_shift_mm_per_s": 0.13, "quadrupole_coupling_mm_per_s": -0.23, "Vzz_1e21_V_per_m2": -3.02, "asymmetry": 0.29, "Vzz_axis": "at 45° to its shortest bond (to O)", "contact_hyperfine_field_T": null}}}, "structure": {"cell": {"a": 5.332, "b": 5.517, "c": 9.234, "beta": 125.05}, "sites": [["Ca", "4e", 0.2342, 0.0597, 0.7486], ["Cu", "2a", 0, 0, 0], ["Ru", "2d", 0.5, 0, 0.5], ["O", "4e", 0.1585, 0.1966, 0.4534], ["O", "4e", 0.258, 0.7101, 0.45], ["O", "4e", 0.3467, 0.0266, 0.2533]], "relaxed_in": "r²SCAN+U (U = 3 eV on Cu)", "starting_structure": "a calculated one from the Alexandria database"}, "ground_state": {"method": "r²SCAN+U", "program": "dft", "energy_above_hull_meV_per_atom": 29, "magnetic_order": "ferrimagnetic"}, "notes_on_the_results": {"notes": ["At Ru the calculation gives a contact hyperfine field of −50.1 T, counted as positive along the crystal's net spin moment.", "By Löwdin's projections, Ru's d orbitals hold 5.97 electrons, and dxy + dx²−y² − (dxz + dyz)/2 − dz² is −0.05, with z along the axis of Vzz. These counts move charge from anions to cations, so they compare only between sites with like neighbours, and to about 0.03 electron. A positive imbalance makes Vzz more positive, but uneven p orbitals, which aren't counted, often outweigh it.", "The remaining notes are on the crystal's structure and ground state.", "The electrons with a U may settle in several states, and this is the lowest that a search found in this cell.", "The crystal has moments on Ru, which has no U, and in our tests on such compounds so narrow a gap in r²SCAN+U was typically a seventh of HSE06's.", "The ground state leaves out spin–orbit coupling, which is strong on Ru, and can change or remove the moments, and with them the order and any gap."]}, "run_times": {"this_property": ["r²SCAN single point (20 atoms, 48 k-points, spin-polarised): 42 s on 4 vCPUs (AMD EPYC).", "r²SCAN single point, 2 runs (20 atoms, 200 k-points, spin-polarised): 47 to 51 s each on 16 vCPUs (AMD EPYC).", "r²SCAN single point with electric field gradients (20 atoms, 200 k-points, spin-polarised): 44 s on 16 vCPUs (AMD EPYC).", "Together these used 41 vCPU-minutes."]}}